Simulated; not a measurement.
{"formula": "TbMnGe", "space_group": "Pnma", "property": "altermagnetism and spin splitting", "method": {"name": "r²SCAN", "program": "our DFT code", "known_error": "Its classing of a given order agreed with a second analysis for all 137 antiferromagnets in our tests, so it is as sure as the calculated order and structure."}, "notes": ["In the calculated order, spins are opposed in all of the Mn–Mn pairs at 3.03 Å and in none at 4.15 Å. The real crystal's pattern can be another.", "The class leaves out the moments of the 4f electrons that are held in the core, and so holds only while those have no order of their own.", "The remaining notes are on the crystal's structure and ground state.", "Tb is calculated as trivalent, with its 4f electrons held in the core, so their moment and levels are left out. Its PAW file is pslibrary's, regenerated with an added f projector that was set by agreement with VASP.", "A non-collinear magnetic order, of which none was calculated, may be lower.", "r²SCAN can give a metal moments that are too large, or that the real one lacks, and can choose the wrong order.", "r²SCAN's large moments on Mn made several metals' volumes over 5% too large in our tests."], "caution": "The crystal's structure or ground state is in some doubt; see the notes after the results.", "values": {"is_altermagnet_without_4f_moments": false, "largest_spin_moment_within_a_sphere_without_4f_moments_μB": 3.85, "best_other_order_less_best_altermagnet_meV_per_magnetic_atom": -36}, "structure": {"cell": {"a": 7.116, "b": 4.149, "c": 8.156}, "sites": [["Tb", "4c", 0.0221, 0.25, 0.1757], ["Mn", "4c", 0.1398, 0.25, 0.5584], ["Ge", "4c", 0.2754, 0.25, 0.8807]], "relaxed_in": "r²SCAN", "starting_structure": "a calculated one from the Materials Project"}, "ground_state": {"method": "r²SCAN", "program": "our DFT code", "energy_above_hull_meV_per_atom": 0, "magnetic_order_without_4f_moments": "antiferromagnetic"}, "notes_on_the_results": {"notes": ["It isn't an altermagnet, since a translation takes one spin's atoms to the other's, which makes the two spins' bands the same at every k-point. Of the orders that were searched, the best altermagnet lies 36 meV per Mn higher. That compares the best order of each sort on the structure and k-points of the search's rougher runs, and so leaves out what each gains by relaxing.", "The remaining notes are on the crystal's structure and ground state.", "Learned potentials relaxed some other structures of this formula and put them higher, and DFT didn't calculate them, so one may still be lower.", "In its magnetic order, a distortion strains the crystal by up to 0.4% and shifts atoms by up to 0.01 Å, which is averaged out in the structure that is given."]}}